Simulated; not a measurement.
{"formula": "WN", "space_group": "Pm-3m", "property": "electric field gradients and quadrupole couplings", "method": {"name": "r²SCAN", "program": "dft", "known_error": "In our tests on 74 crystals, 83 quadrupole couplings of various elements lay typically 10% from the measured ones, and within 25% four times in five, though small ones can be far off."}, "notes": ["The gradients are for atoms at rest. Vzz is the tensor's principal value of largest size. A coupling is the size of eQVzz/h, for the isotope's tabulated quadrupole moment Q (Stone, IAEA, INDC(NDS)-0833, 2021).", "Spin–orbit coupling is left out, which can move the gradients at and beside W. In our tests it moved some heavy elements' by next to nothing, and Bi's in Bi₂Se₃ by over half.", "We haven't compared a gradient at W with measurement, so the known error doesn't cover it."], "caution": "Some of these results are doubtful; see the notes after them.", "values": {"sites": {"W": {"Vzz_1e21_V_per_m2": 2.41, "asymmetry": 0.0}, "N": {"Vzz_1e21_V_per_m2": 0.3, "asymmetry": 0.0, "Vzz_axis": "along ⟨100⟩", "isotope": "14N", "quadrupole_coupling_size_MHz": 0.147, "highest_NQR_line_MHz": 0.111}}}, "structure": {"cell": {"a": 4.101}, "sites": [["W", "3c", 0, 0.5, 0.5], ["N", "3d", 0.5, 0, 0]], "relaxed_in": "r²SCAN", "starting_structure": "a calculated one from the Open Quantum Materials Database"}, "ground_state": {"method": "r²SCAN", "program": "dft", "energy_above_hull_meV_per_atom": 0, "magnetic_order": "none"}, "notes_on_the_results": {"notes": ["Among the atoms of N, Vzz lies along 3 different directions.", "By Löwdin's projections, N's p orbital along the axis of Vzz holds 1.37 electrons, and the two across it 1.40 each on average. These counts move charge from anions to cations, so they compare only between sites with like neighbours, and to about 0.03 electron. In our tests an imbalance of under 0.2 electron followed the gradient poorly.", "At W, a coarser mesh of k-points may change the gradient by up to a quarter, or by 0.04 × 10²¹ V/m² where it is small."]}, "run_times": {"this_property": ["r²SCAN single point with electric field gradients, 2 runs (6 atoms): 6 s (2,916 k-points) and 9 s (5,488 k-points) on 4 vCPUs (AMD EPYC).", "r²SCAN single point (6 atoms, 1,372 k-points): 3 s on 4 vCPUs (AMD EPYC).", "Together these used 72 vCPU-seconds."]}}